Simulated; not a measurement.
{"formula": "Sc4GaGeC2", "space_group": "P-6m2", "property": "relaxed structure and formation energy", "method": {"name": "r²SCAN", "program": "dft", "known_error": "On alloys and other crystals with few anions or none in our tests, it missed measured formation enthalpies by 0.05 eV per atom and volumes by 1.5% on average. Its competing phases and elements may have used any of our builds. Put on one zero, their energies agreed within 0.13 meV per atom in nine of ten, but about one magnetic run in fifty ended in another state."}, "notes": ["A learned potential took the relaxation's first steps, and DFT finished it. No distortion of lower symmetry was looked for, except any that an order of spins or orbitals brings, so the crystal may be unstable against one.", "The hull is built from a list of measured and predicted phases of these elements, in the same method. Most of those were relaxed by a learned potential and then loosely by DFT, which in a few left the potential's cell as it was.", "In our tests the cohesive energies of 22 transition metals missed by 0.4 eV per atom on average, and a compound carries its elements' errors in proportion.", "The states at the Fermi level are averaged over about 0.1 eV.", "A label such as Sc1 counts that element's sites, in the structure's order.", "Our list of phases has no other structure of this formula, so none was compared."], "values": {"formation_energy_eV_per_atom": -0.689, "energy_above_hull_meV_per_atom": 53, "cohesive_energy_eV_per_atom": 5.45, "band_gap_eV": 0.0, "states_at_fermi_level_per_eV_per_atom": 0.23, "unenhanced_sommerfeld_coefficient_mJ_per_K2_per_mol_of_atoms": 0.54, "density_g_per_cm3": 4.24, "volume_Å3_per_atom": 16.95, "magnetic_order": "none", "dimensions_of_bonding": 3, "is_polar": false, "nearest_neighbours_Å": {"Sc–C": 2.27, "Sc–Ge": 2.98, "Sc–Ga": 3.07}, "neighbours": {"Sc1": "3 C at 2.27 Å, 3 Ge at 2.98 Å and 9 Sc (3 at 3.12 and 6 at 3.31 Å)", "Sc2": "3 C at 2.28 Å, 3 Ga at 3.07 Å and 9 Sc (3 at 3.12 and 6 at 3.31 Å)", "Ga": "6 Sc at 3.07 Å and 6 Ga at 3.31 Å [anticuboctahedron]", "Ge": "6 Sc at 2.98 Å", "C": "6 Sc (3 at 2.27 and 3 at 2.28 Å) [CSc₆ octahedron, angles 87 to 94°]"}, "shortest_distances_of_other_pairs_Å": {"Ge–Ge": 3.31}, "lowest_mixture_of_other_formulas": [{"formula": "Sc4Ge2C", "space_group": "I4/mmm", "share_of_atoms": 0.438, "formation_energy_eV_per_atom": -0.89, "structure_is_from": "OQMD"}, {"formula": "Sc3C4", "space_group": "P4/mnc", "share_of_atoms": 0.281, "formation_energy_eV_per_atom": -0.554, "structure_is_from": "the Materials Project"}, {"formula": "ScGa2", "space_group": "Imma", "share_of_atoms": 0.147, "formation_energy_eV_per_atom": -0.624, "structure_is_from": "the Materials Project"}, {"formula": "Sc3GaC", "space_group": "Pm-3m", "share_of_atoms": 0.134, "formation_energy_eV_per_atom": -0.786, "structure_is_from": "the Materials Project"}], "energy_above_that_mixture_meV_per_atom": 53}, "structure": {"cell": {"a": 3.307, "c": 14.321}, "sites": [["Sc", "2g", 0, 0, 0.3405], ["Sc", "2h", "1/3", "2/3", 0.168], ["Ga", "1a", 0, 0, 0], ["Ge", "1d", "1/3", "2/3", 0.5], ["C", "2i", "2/3", "1/3", 0.255]], "relaxed_in": "r²SCAN", "before_relaxation": {"source": "a calculated one from the Open Quantum Materials Database", "space_group": "P-6m2", "cell": {"a": 3.309, "c": 14.366}, "sites": [["Sc", "2g", 0, 0, 0.3392], ["Sc", "2h", "1/3", "2/3", 0.1668], ["Ga", "1a", 0, 0, 0], ["Ge", "1d", "1/3", "2/3", 0.5], ["C", "2i", "2/3", "1/3", 0.2535]]}}, "notes_on_the_results": {"notes": ["Through its 3 C, each Sc shares edges with 3 Sc, and corners with 9 Sc (Sc–C–Sc 93 to 180°). That count leaves out Ga and Ge.", "The formation energy is relative to hcp Sc (ferromagnetic in r²SCAN, unlike the real metal; the moments lower that metal by about 40 meV per Sc atom), α-Ga, diamond Ge and graphite.", "No lower state came from starting with parallel or opposed spins."]}, "run_times": {"relaxation_and_ground_state": ["The learned potential PET-MAD, first guess at the structure, which DFT may not use (8 atoms): 11 s on 4 vCPUs (AMD EPYC).", "r²SCAN single point, 9 runs (8 atoms): from 8 s (363 k-points, light settings) to 23 s (900 k-points) on 4 vCPUs (AMD EPYC), summing to 2.0 min.", "r²SCAN single point, 3 runs (16 atoms, spin-polarised, light settings): from 10 s (242 k-points) to 26 s (288 k-points) on 16 vCPUs (AMD EPYC), summing to 53 s.", "r²SCAN relaxation (8 atoms, 363 k-points, 6 steps): 19 s on 4 vCPUs (AMD EPYC).", "r²SCAN relaxation (8 atoms, 900 k-points, 5 steps): 13 s on 16 vCPUs (AMD EPYC).", "r²SCAN single point with band energies (8 atoms, 432 k-points, bands at 150 k-points): 26 s on 4 vCPUs (AMD EPYC).", "Together these used 29 vCPU-minutes."]}}